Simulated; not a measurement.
{"formula": "Ga2V3O8", "space_group": "C2/c", "property": "electronic permittivity and Born charges", "method": {"name": "HSE06 perturbation theory, with the ions held, on the structure from r²SCAN+U (U = 1 eV on V), in its magnetic order", "program": "dft", "known_error": "In our tests of HSE06 on 15 magnetic insulators, beside four in which it gave no value or didn't finish, the electronic permittivity was typically 6% from the measured one, and no crystal's mean error was much over 10%, except in two compounds of Eu, whose values were 20 and 51% too high."}, "notes": ["The indices and the reflectance, at normal incidence, hold well below the gap and above the vibrations, and the polarisability is by Clausius and Mossotti's relation. A single permittivity is a mean over directions, and the single index and the reflectance follow from the mean electronic permittivity. The principal indices are listed lowest first, and the birefringence is their spread.", "Tensors have x along a and y in the plane of a and b, and a Born tensor is that of the atom at its site's listed position, with a row for each direction of the field. An element's sites are numbered in the structure's order.", "The structure's stability wasn't tested in HSE06.", "The remaining notes are on the crystal's structure and ground state.", "In our tests on oxides, the gap in r²SCAN with a U missed measured ones by 0.5 eV on average, and was about as often too wide as too narrow.", "r²SCAN+U can choose the wrong magnetic order, or give one to a crystal that really has none.", "With a U, an order of the d orbitals can distort a crystal far more than it really does."], "caution": "Some of these results are doubtful; see the notes after them.", "structure": {"cell": {"a": 5.902, "b": 11.497, "c": 8.255, "beta": 90.3}, "sites": [["Ga", "8f", 0.2472, 0.129, 0.3867], ["V", "4c", 0.25, 0.25, 0], ["V", "4e", 0, 0.3897, 0.25], ["V", "4e", 0, 0.8833, 0.25], ["O", "8f", 0.002, 0.3659, 0.4753], ["O", "8f", 0.0062, 0.1333, 0.9864], ["O", "8f", 0.24, 0.4974, 0.2397], ["O", "8f", 0.2488, 0.2582, 0.2464]], "relaxed_in": "r²SCAN+U (U = 1 eV on V)", "starting_structure": "a calculated one from the Alexandria database"}, "values": {"electronic_permittivity": 4.6, "refractive_index": 2.14, "principal_refractive_indices": [2.045, 2.171, 2.212], "birefringence": 0.167, "reflectance_below_the_gap": 0.132, "electronic_polarisability_Å3_per_formula_unit": 18.2, "electronic_permittivity_tensor": [[4.83, 0, -0.09], [0, 4.18, 0], [-0.09, 0, 4.77]], "born_charges_e": [{"site": "Ga", "mean": 3.31, "tensor": [[2.95, -0.27, -0.07], [-0.17, 3.58, 0.49], [0.25, -0.1, 3.41]]}, {"site": "V1", "mean": 3.22, "tensor": [[3.98, 0.44, 0.03], [0.09, 3.02, 0.2], [-0.37, 1.18, 2.65]]}, {"site": "V2", "mean": 5.13, "tensor": [[5.47, 0, -0.21], [0, 4.05, 0], [-0.67, 0, 5.87]]}, {"site": "V3", "mean": 3.3, "tensor": [[3.64, 0, 0.39], [0, 2.35, 0], [0.45, 0, 3.92]]}, {"site": "O1", "mean": -2.4, "tensor": [[-2.29, -0.47, -0.41], [-0.58, -1.57, 0.24], [-0.05, 0.57, -3.34]]}, {"site": "O2", "mean": -2.22, "tensor": [[-2.38, -0.63, 0.22], [-0.61, -1.71, 0.11], [0.03, -0.37, -2.56]]}, {"site": "O3", "mean": -2.36, "tensor": [[-2.85, -0.42, 0.1], [-0.54, -2.86, 0.5], [0, 0.46, -1.38]]}, {"site": "O4", "mean": -2.16, "tensor": [[-1.97, 0.12, 0.06], [0.13, -2.15, 0.22], [0.05, 0.36, -2.34]]}]}, "ground_state": {"method": "r²SCAN+U", "program": "dft", "energy_above_hull_meV_per_atom": 27, "magnetic_order": "ferrimagnetic", "kind_of_order_is_decided_in_this_method": false}, "notes_on_the_results": {"notes": ["Where the gap without exact exchange is narrow or closed, as it is here, HSE06's electronic permittivity can be far off.", "The remaining notes are on the crystal's structure and ground state.", "The crystal's relaxation began in space group Cmce with 26 atoms in the primitive cell, and didn't keep that symmetry.", "The magnetic order is undecided, since the lowest states are too close to rank with confidence.", "The gap depends on the order: in r²SCAN+U and on the same k-points, another state, with opposed spins and no net moment, has a gap that is 0.11 eV wider.", "Against the structure on which the magnetic orders were first compared, the lowest one's relaxation shifts atoms by up to 0.07 Å."]}, "run_times": {"this_property": ["HSE06 single point (26 atoms, 36 k-points, spin-polarised): 6.9 min on 16 vCPUs (AMD EPYC).", "HSE06 DFPT permittivity and Born charges with their ground state (26 atoms, 36 k-points, further k-points of its own for the field's response, spin-polarised): 10 min on 32 vCPUs (Intel Xeon).", "Together these used 7.2 vCPU-hours."]}}